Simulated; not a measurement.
{"formula": "Ag3AsSe4", "space_group": "I-42m", "property": "electric field gradients and quadrupole couplings", "method": {"name": "r²SCAN+rVV10", "program": "dft", "known_error": "In our tests on 74 crystals, 83 quadrupole couplings of various elements lay typically 10% from the measured ones, and within 25% four times in five, though small ones can be far off."}, "notes": ["The gradients are for atoms at rest. Vzz is the tensor's principal value of largest size. A coupling is the size of eQVzz/h, for the isotope's tabulated quadrupole moment Q (Stone, IAEA, INDC(NDS)-0833, 2021). A site's number counts its element's sites in the structure's order.", "The remaining notes are on the crystal's structure and ground state.", "r²SCAN+rVV10 puts Cu's and Ag's filled d levels too high, so such a compound's gap is typically 0.6 to 1.1 eV too narrow, and can close."], "caution": "Some of these results are doubtful; see the notes after them.", "structure": {"cell": {"a": 5.969, "c": 11.518}, "sites": [["Ag", "2a", 0, 0, 0], ["Ag", "4d", 0, 0.5, 0.25], ["As", "2b", 0, 0, 0.5], ["Se", "8i", 0.2289, 0.2289, 0.3814]], "relaxed_in": "r²SCAN+rVV10", "starting_structure": "a guess, made by putting other elements into another crystal's structure, and relaxing or resizing it with learned potentials"}, "values": {"sites": {"Ag1": {"Vzz_1e21_V_per_m2": 8.97, "asymmetry": 0.0}, "Ag2": {"Vzz_1e21_V_per_m2": -2.48, "asymmetry": 0.0}, "As": {"Vzz_1e21_V_per_m2": 0.35, "asymmetry": 0.0, "Vzz_axis": "along c", "isotope": "75As", "quadrupole_coupling_size_MHz": 2.65, "highest_NQR_line_MHz": 1.33}, "Se": {"Vzz_1e21_V_per_m2": 45.1, "asymmetry": 0.05}}}, "ground_state": {"method": "r²SCAN+rVV10", "program": "dft", "energy_above_hull_meV_per_atom": 58, "magnetic_order": "none"}, "notes_on_the_results": {"notes": ["By Löwdin's projections, As's p orbital along the axis of Vzz holds 0.94 electrons, and the two across it 0.95 each on average. These counts move charge from anions to cations, so they compare only between sites with like neighbours, and to about 0.03 electron. In our tests an imbalance of under 0.2 electron followed the gradient poorly.", "At Ag1, Ag2 and Se, a coarser mesh of k-points may change the gradient by up to a quarter, or by 0.04 × 10²¹ V/m² where it is small.", "The remaining notes are on the crystal's structure and ground state.", "Another structure of this formula, one built by analogy with a form of Ag₃PSe₄, in space group Pmn2_1, lies 19 meV per atom below the crystal."]}, "run_times": {"this_property": ["r²SCAN+rVV10 single point with electric field gradients, 2 runs (8 atoms): 15 s (972 k-points) and 20 s (2,025 k-points) on 16 vCPUs (AMD EPYC).", "r²SCAN+rVV10 single point (8 atoms, 432 k-points): 34 s on 4 vCPUs (AMD EPYC).", "Together these used 12 vCPU-minutes."]}}